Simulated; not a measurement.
{"formula": "CsCoRe2O8", "space_group": "C2/m", "property": "band gap", "method": {"name": "HSE06, without phonons or spin–orbit coupling, but for the values that name the coupling", "program": "dft", "known_error": "In our tests on 44 magnetic insulators of 3d metals, HSE06 missed the measured gap, mostly an edge of absorption, by 0.7 eV on average, and was usually too wide."}, "notes": ["That is with the moments along c, and is only an estimate, since a magnet's band edges may be other states in the two methods.", "Coordinates of k are in the reciprocal axes of the conventional cell.", "The remaining notes are on the crystal's structure and ground state.", "r²SCAN+U can choose the wrong magnetic order, or give one to a crystal that really has none."], "caution": "The crystal's structure or ground state is in some doubt; see the notes after the results.", "values": {"band_gap_eV": 0.73, "gap_type": "direct", "valence_top_at": "zone-boundary point k = (1, 0, 0)", "conduction_bottom_at": "zone-boundary point k = (1, 0, 0)", "least_direct_gap_eV": 0.73, "band_gap_with_spin_orbit_eV": 0.69, "sizes_of_the_largest_moments_within_atomic_spheres_μB": {"Co": 2.07}}, "structure": {"cell": {"a": 9.269, "b": 5.898, "c": 8.427, "beta": 95.03}, "sites": [["Cs", "2a", 0, 0, 0], ["Co", "2c", 0, 0, 0.5], ["Re", "4i", 0.369, 0, 0.7], ["O", "4i", 0.2142, 0, 0.5692], ["O", "4i", 0.3231, 0, 0.8954], ["O", "8j", 0.0293, 0.2573, 0.33]], "relaxed_in": "r²SCAN+U (U = 2.3 eV on Co)", "starting_structure": "a calculated one from the Alexandria database"}, "ground_state": {"method": "r²SCAN+U", "program": "dft", "energy_above_hull_meV_per_atom": 62, "band_gap_eV": 0.89, "band_gap_with_spin_orbit_eV": 0.85, "magnetic_order": "ferromagnetic", "kind_of_order_is_decided_in_this_method": false}, "notes_on_the_results": {"notes": ["Both edges belong to the minority spin.", "The valence bands are as high at the zone-boundary point k = (1, 0, −0.5), to within 0.01 eV.", "The gap with spin–orbit coupling is HSE06's, less the 0.04 eV that the coupling takes from the gap in r²SCAN+U on this structure.", "The remaining notes are on the crystal's structure and ground state.", "The magnetic order is undecided, since the lowest states are too close to rank with confidence."]}, "run_times": {"this_property": ["HSE06 single point with band energies (12 atoms, 36 k-points, bands at 3 k-points, spin-polarised): 72 s on 16 vCPUs (Intel Xeon).", "PBEsol+U single point (12 atoms, 16 k-points, spin-polarised): 11 s on 4 vCPUs (Intel Xeon).", "HSE06 single point (12 atoms, 36 k-points, spin-polarised): 72 s on 16 vCPUs (Intel Xeon).", "Together these used 39 vCPU-minutes."]}}